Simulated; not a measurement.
{"formula": "Hf2Ta4Ga3C3", "space_group": "C2/c", "property": "orbital make-up of the electronic states", "method": {"name": "r²SCAN, with Löwdin's projections of the states", "program": "our DFT code", "known_error": "In our tests on 61 crystals, our DFT code and VASP agreed within 0.05 eV on a centre and 1 point on a share nine times in ten, but another choice of orbitals often changes a share by 10 to 60% of itself, and typically moves a centre by 0.1 eV, or by 0.3 for an early metal's d and 0.7 for a metal's p."}, "notes": ["Our DFT code projects the states on free atoms' orbitals, made orthogonal by Löwdin's method, and our own script averages over energy, so counts and shares are approximate.", "A shell's centre is the mean energy of the middle 80% of its filled states, over all its element's atoms, and its marks are the means around their 10% and 90% points. Its count includes its share of the bonds, so a formally empty shell has one too.", "Energies are from the Fermi level, and states are counted down to −17 eV. A shell may have gaps between its marks, so its centre is a mean and needn't be a level. Weight in a distant band can pull a mark far out, and the centre too.", "Densities of states are of both spins, and are converged to about 5%, except beside narrow peaks and in dips. Those at the Fermi level are averaged over about 0.1 eV, so beside a steep edge they take in its tail.", "The rest of the states lies in shells that aren't named, such as most elements' outer s, or in no orbital, as between the atoms. Most metals' empty p shells aren't projected on, so their neighbours' counts and shares take in part of that weight.", "These states are calculated without spin–orbit coupling, which would split Hf 5d and Ta 5d."], "values": {"filled_shells": {"Hf 5d": {"electrons_per_atom": 3.0, "centre_eV": -3.36, "lower_mark_eV": null, "upper_mark_eV": -0.7}, "Ta 5d": {"electrons_per_atom": 3.9, "centre_eV": -3.55, "lower_mark_eV": null, "upper_mark_eV": -0.8}, "Ga 4s": {"electrons_per_atom": 1.1, "centre_eV": -6.74, "lower_mark_eV": -9.3, "upper_mark_eV": -3.4}, "Ga 4p": {"electrons_per_atom": 2.2, "centre_eV": -3.28, "lower_mark_eV": -7.8, "upper_mark_eV": -1.3}, "C 2p": {"electrons_per_atom": 3.3, "centre_eV": -4.86, "lower_mark_eV": -6.6, "upper_mark_eV": -3.1}}, "states_at_the_fermi_level_per_eV_per_atom": 0.26, "mean_states_per_eV_per_atom_in_ranges_from_the_fermi_level": {"−1.5 to 0 eV": 0.32, "−0.3 to 0 eV": 0.27, "0 to 0.3 eV": 0.3, "0 to 1.5 eV": 0.41}, "shares_at_the_fermi_level_percent": {"Ta 5d": 56, "Hf 5d": 21, "Ga 4p": 13, "C 2p": 5, "Ga 4s": 1, "the rest": 4}, "states_at_the_fermi_level_per_eV_per_atom_of_its_element": {"Hf 5d": 0.32, "Ta 5d": 0.44, "Ga 4s": 0.01, "Ga 4p": 0.13, "C 2p": 0.055}}, "structure": {"cell": {"a": 9.462, "b": 5.459, "c": 14.035, "beta": 103.05}, "sites": [["Hf", "8f", 0.0482, 0.0817, 0.9007], ["Ta", "8f", 0.1123, 0.4123, 0.0869], ["Ta", "8f", 0.223, 0.4184, 0.4131], ["Ga", "4e", 0, 0.5435, 0.25], ["Ga", "8f", 0.1869, 0.1025, 0.2511], ["C", "4c", 0.25, 0.25, 0], ["C", "8f", 0.0838, 0.2512, 0.5]], "relaxed_in": "r²SCAN", "starting_structure": "a calculated one from the Open Quantum Materials Database"}, "ground_state": {"method": "r²SCAN", "program": "our DFT code", "energy_above_hull_meV_per_atom": 0, "magnetic_order": "none"}, "notes_on_the_results": {"notes": ["Part of Hf 5d lies far down, among the s bands, which pull its lower mark down to −8.9 eV, so that isn't given as a value.", "Part of Ta 5d lies far down, among the s bands, which pull its lower mark down to −8.4 eV, so that isn't given as a value.", "Within 1.5 eV of the Fermi level the density of states, per eV and atom and averaged over about 0.1 eV, is highest (0.52) at the upper end of that range. Within 1.5 eV of the Fermi level it is lowest (0.25) at −0.40 eV."]}, "run_times": {"this_property": ["Our DFT code, r²SCAN single point with density of states (24 atoms, 8×8×8 k-mesh, 14×14×14 k-mesh for the density of states): 5.3 min on 16 vCPUs (AMD EPYC)."]}}